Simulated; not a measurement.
{"material": "amorphous SiO₂/largely crystalline HfO₂ with an oxide layer of 75% Li and 25% Sr", "family": "dipole layers between amorphous silica and largely crystalline hafnia", "design": {"dopant": "Sr", "codopant": "Li", "share": 75}, "added_cations_1e14_per_cm2": {"Li": 5.44, "Sr": 1.81}, "method": "Learned potentials made this structure. NEP89 quenched the two films, and PET-MAD relaxed them, and then, with every mass set to 25 u, melted the middle of the stack at 5000 K, held it at 3200 K for 4.5 ps, cooled it to 1400 K in 9 ps and then to 100 K, and relaxed it. r²SCAN at 500 eV (PAW, Γ point, dipole correction) then relaxed it for up to 12 steps, towards 0.12 eV/Å. Atoms tagged 0 stayed where the potentials put them, and those tagged 2 moved as one body. The undoped stacks' and crystalline oxides' values were calculated beforehand in the DFT code, with the same PAW files. A threshold shift is the vacuum step of a blank, which is the same stack with a layer of HfO₂, less this stack's.", "check_against_measurements": "This method missed its check: for six elements, differences between mean shifts were 0.32 V off, where 0.25 was allowed and predicting no change gives 0.44. That supports a large change's direction, and not its size. The other quantities are unchecked. No measured shift was compared for Li. Measured with Sr alone, in other stacks: the most negative of five caps of unknown dose (Kirsch et al., Applied Physics Letters, 2008), whose shifts were 0.25 to 0.6 V in size (Sivasubramani et al., VLSI Symposium 2007).", "limits": "There is no silicon channel, gate metal or fixed charge, and the layer was put at the interface by hand. The potentials have no explicit long-range electrostatics. PET-MAD's energies favour large dipoles more than r²SCAN's do, so it probably exaggerates differences between layers. The slab's free faces can set its gap. The melt's height is fixed by an assumed volume for each oxide, which the added thickness mostly repeats.", "note": "This is one small glass. Its step scatters from glass to glass by 0.6 to 1.2 V, depending on the layer, so only the mean of many is a prediction. A state's shares are as the DFT code divides it among the atoms, and another division would give other shares.", "zero_of_the_shifts": "The blank only adds HfO₂ to HfO₂, which should shift nothing, yet its vacuum step lies 0.26 ± 0.05 V from that of the stack with no layer, for an unknown cause. So the zero of these shifts is unsure by about that much, and those from the blank were mostly more negative than the measured ones.", "threshold_shift_of_all_cells_V": {"mean": -1.035, "standard_error": 0.076, "cells": 128, "mean_from_the_stack_with_no_layer": -0.77}, "r2SCAN": {"vacuum_step_hafnia_less_silica_eV": 0.594, "slab_gap_eV": 3.44, "highest_filled_state_shares": {"O": 0.93, "Si": 0.01, "Hf": 0.04, "Li": 0.02, "Sr": 0.01}, "lowest_empty_state_shares": {"O": 0.67, "Si": 0.21, "Hf": 0.0, "Li": 0.07, "Sr": 0.05}, "threshold_shift_V": -1.61, "largest_force_left_eV_per_angstrom": 0.111, "dopants": {"Li": {"effective_coordination_number": 3.1, "oxygen_bond_angstrom": 1.923, "share_of_its_oxygens_on_Si": 0.89, "share_of_its_oxygens_on_Hf": 0.28}, "Sr": {"effective_coordination_number": 5.18, "oxygen_bond_angstrom": 2.534, "share_of_its_oxygens_on_Si": 0.75, "share_of_its_oxygens_on_Hf": 0.42}}, "Si_O_Si_bridges": 42, "oxygens_on_one_Si": 12, "O_O_bonds": 0}, "structure_from_the_learned_potentials": {"cell_angstrom": [10.5, 10.5, 28.0], "elements": "O Si O O O Si Si Si Si O O Si O O O O Si O O O O O O Si O Si O O O O O Si O O O O Si O O Si O O Si O Si Si O O O Si Si Si Si O Si Si O Si O O O Si Si O O O O O O O O O O Hf O O O Hf Hf Hf O O O Hf O O O O Hf Hf Hf Hf O Hf Hf O O O O O Hf Hf O O O Hf Hf Hf O O O O O O O Hf O O O O O O O Hf O O Hf Hf Hf O O Hf O O O O Hf O O O O O O Hf O Li Li Sr Li Li Sr O O Li O Li O", "tags": "1001110111111100000110001101011101111010101110000101000111010000011100012222111221212111111121221122212122212222111211122112121221112211221122121111111111111", "positions_angstrom": [[5.168, 1.582, 10.048], [4.524, 10.298, 5.876], [1.972, 4.996, 6.422], [3.142, 0.009, 9.81], [1.195, 4.586, 10.475], [4.486, 2.29, 13.175], [3.104, 3.962, 6.993], [0.64, 4.428, 12.042], [7.952, 0.363, 12.903], [0.325, 8.53, 10.603], [1.565, 8.198, 15.339], [9.923, 9.927, 11.107], [4.95, 1.337, 14.377], [7.479, 2.643, 10.175], [4.598, 0.019, 7.514], [3.506, 0.895, 5.213], [0.924, 6.164, 6.888], [7.426, 4.479, 6.27], [9.435, 8.549, 8.586], [1.718, 5.387, 12.908], [9.259, 6.543, 10.147], [1.912, 10.171, 6.818], [0.801, 6.593, 8.457], [9.848, 1.529, 6.221], [3.593, 1.354, 12.145], [8.496, 6.029, 11.472], [3.828, 8.836, 5.652], [8.673, 1.721, 12.903], [4.62, 3.964, 6.326], [4.131, 6.417, 13.24], [3.71, 3.68, 13.537], [10.301, 7.493, 9.42], [3.237, 8.404, 8.171], [5.785, 2.809, 12.302], [9.657, 5.181, 12.26], [3.674, 4.915, 11.122], [3.621, 1.399, 10.524], [7.57, 10.186, 7.47], [0.574, 3.073, 12.785], [2.565, 8.672, 6.697], [0.25, 10.397, 14.33], [9.697, 3.078, 6.627], [6.382, 1.907, 11.1], [6.76, 0.444, 11.697], [5.889, 0.204, 15.202], [2.15, 1.126, 6.096], [9.974, 0.565, 7.534], [9.91, 5.659, 6.504], [6.497, 2.114, 6.857], [2.71, 4.216, 9.969], [7.138, 0.727, 6.286], [0.211, 9.178, 15.284], [8.919, 4.444, 6.976], [8.658, 4.427, 8.594], [4.135, 9.626, 8.799], [7.368, 4.104, 9.493], [5.272, 8.959, 9.713], [3.341, 5.117, 12.806], [6.092, 4.233, 8.472], [0.591, 0.413, 11.376], [2.488, 2.455, 6.992], [8.942, 10.105, 8.352], [6.124, 3.7, 6.928], [1.508, 7.546, 6.214], [8.492, 1.073, 5.441], [7.259, 5.152, 10.729], [8.808, 10.456, 9.927], [7.674, 7.05, 12.35], [3.309, 4.565, 8.458], [6.03, 0.002, 5.34], [0.724, 1.404, 5.364], [2.737, 2.608, 9.998], [3.601, 2.78, 20.969], [5.352, 3.897, 21.25], [0.105, 5.307, 20.768], [5.345, 5.268, 22.719], [5.383, 6.666, 18.793], [7.062, 0.246, 18.605], [7.097, 5.466, 18.565], [7.104, 1.314, 22.36], [7.102, 0.057, 20.778], [8.663, 1.413, 18.341], [1.85, 0.018, 22.732], [5.254, 2.829, 17.471], [7.099, 8.031, 20.96], [5.349, 9.391, 19.08], [1.721, 9.422, 19.088], [1.803, 1.437, 19.024], [1.935, 8.118, 17.441], [3.552, 0.304, 18.696], [0.136, 5.605, 18.719], [1.918, 2.89, 17.601], [3.59, 5.308, 20.768], [9.124, 3.157, 17.086], [8.855, 3.896, 21.253], [8.848, 5.27, 22.72], [6.275, 1.118, 16.53], [5.383, 1.458, 18.936], [8.857, 0.018, 22.73], [5.352, 0.019, 22.733], [5.349, 9.149, 21.26], [3.672, 5.574, 18.595], [3.598, 0.056, 20.776], [3.64, 6.961, 16.923], [0.104, 2.781, 20.971], [3.595, 6.559, 22.354], [1.852, 3.898, 21.256], [0.036, 0.362, 18.578], [0.103, 0.058, 20.772], [0.098, 8.032, 20.964], [5.355, 2.461, 22.779], [1.844, 7.711, 22.783], [8.983, 4.175, 18.973], [5.306, 4.148, 19.113], [0.254, 1.826, 17.071], [3.603, 1.311, 22.36], [7.039, 3.838, 17.249], [0.106, 6.986, 17.234], [1.96, 6.671, 18.898], [1.854, 2.46, 22.787], [5.35, 7.708, 22.782], [0.114, 9.547, 16.974], [3.628, 4.148, 17.134], [7.097, 6.561, 22.349], [7.17, 9.323, 17.22], [7.094, 5.307, 20.764], [5.344, 8.213, 17.335], [8.85, 9.149, 21.256], [0.104, 1.31, 22.36], [9.079, 3.867, 15.318], [5.212, 9.246, 15.421], [8.776, 8.048, 17.402], [7.106, 2.782, 20.966], [8.845, 7.711, 22.78], [7.128, 6.836, 16.984], [1.894, 4.155, 19.172], [1.848, 9.149, 21.257], [3.597, 8.032, 20.969], [3.511, 1.67, 17.148], [0.415, 4.364, 17.117], [1.848, 5.269, 22.73], [8.853, 2.461, 22.786], [8.922, 9.431, 19.078], [0.098, 6.563, 22.353], [9.373, 8.158, 15.245], [9.317, 3.147, 13.676], [8.173, 8.276, 13.775], [0.04, 5.785, 15.049], [0.309, 1.25, 13.053], [1.873, 9.707, 11.008], [5.441, 6.929, 11.26], [7.19, 10.327, 14.229], [8.788, 6.663, 18.913], [3.556, 7.809, 14.79], [3.536, 9.403, 17.321], [6.807, 9.831, 10.198], [8.858, 9.585, 12.313]]}, "structure_after_r2SCAN": {"cell_angstrom": [10.5, 10.5, 28.0], "elements": "O Si O O O Si Si Si Si O O Si O O O O Si O O O O O O Si O Si O O O O O Si O O O O Si O O Si O O Si O Si Si O O O Si Si Si Si O Si Si O Si O O O Si Si O O O O O O O O O O Hf O O O Hf Hf Hf O O O Hf O O O O Hf Hf Hf Hf O Hf Hf O O O O O Hf Hf O O O Hf Hf Hf O O O O O O O Hf O O O O O O O Hf O O Hf Hf Hf O O Hf O O O O Hf O O O O O O Hf O Li Li Sr Li Li Sr O O Li O Li O", "tags": "1001110111111100000110001101011101111010101110000101000111010000011100012222111221212111111121221122212122212222111211122112121221112211221122121111111111111", "positions_angstrom": [[5.152, 1.596, 10.006], [4.524, 10.298, 5.876], [1.972, 4.996, 6.422], [3.138, -0.006, 9.798], [1.211, 4.62, 10.412], [4.486, 2.26, 13.133], [3.104, 3.962, 6.993], [0.674, 4.443, 11.976], [8.01, 0.383, 12.793], [0.38, 8.551, 10.573], [1.738, 8.181, 15.156], [9.986, 9.966, 11.051], [4.991, 1.279, 14.28], [7.468, 2.66, 10.152], [4.598, 0.019, 7.514], [3.506, 0.895, 5.213], [0.924, 6.164, 6.888], [7.426, 4.479, 6.27], [9.435, 8.549, 8.586], [1.749, 5.406, 12.836], [9.272, 6.572, 10.145], [1.912, 10.171, 6.818], [0.801, 6.593, 8.457], [9.848, 1.529, 6.221], [3.584, 1.335, 12.102], [8.518, 6.036, 11.464], [3.828, 8.836, 5.652], [8.734, 1.74, 12.725], [4.62, 3.964, 6.326], [4.171, 6.363, 13.228], [3.698, 3.64, 13.504], [10.322, 7.509, 9.422], [3.237, 8.404, 8.171], [5.767, 2.809, 12.252], [9.685, 5.166, 12.205], [3.702, 4.876, 11.106], [3.607, 1.4, 10.488], [7.57, 10.186, 7.47], [0.646, 3.077, 12.691], [2.565, 8.672, 6.697], [0.425, 10.329, 14.08], [9.697, 3.078, 6.627], [6.37, 1.909, 11.06], [6.772, 0.444, 11.629], [5.976, 0.176, 15.089], [2.15, 1.126, 6.096], [9.974, 0.565, 7.534], [9.91, 5.659, 6.504], [6.497, 2.114, 6.857], [2.724, 4.209, 9.956], [7.138, 0.727, 6.286], [0.395, 9.166, 15.105], [8.919, 4.444, 6.976], [8.658, 4.427, 8.594], [4.135, 9.626, 8.799], [7.364, 4.122, 9.492], [5.282, 8.966, 9.7], [3.365, 5.082, 12.775], [6.092, 4.233, 8.472], [0.657, 0.463, 11.249], [2.488, 2.455, 6.992], [8.942, 10.105, 8.352], [6.124, 3.7, 6.928], [1.508, 7.546, 6.214], [8.492, 1.073, 5.441], [7.266, 5.188, 10.713], [8.836, 10.494, 9.902], [7.728, 7.055, 12.368], [3.309, 4.565, 8.458], [6.03, 0.002, 5.34], [0.724, 1.404, 5.364], [2.717, 2.6, 9.954], [3.796, 2.812, 20.776], [5.547, 3.929, 21.057], [0.3, 5.339, 20.575], [5.54, 5.3, 22.526], [5.568, 6.69, 18.615], [7.238, 0.269, 18.43], [7.285, 5.48, 18.386], [7.299, 1.346, 22.166], [7.297, 0.089, 20.584], [8.84, 1.426, 18.14], [2.046, 0.05, 22.538], [5.436, 2.86, 17.309], [7.294, 8.063, 20.767], [5.55, 9.419, 18.894], [1.892, 9.458, 18.887], [1.988, 1.471, 18.832], [2.123, 8.141, 17.274], [3.743, 0.337, 18.513], [0.331, 5.628, 18.537], [2.098, 2.908, 17.41], [3.785, 5.34, 20.575], [9.304, 3.167, 16.936], [9.05, 3.928, 21.06], [9.043, 5.302, 22.527], [6.404, 1.112, 16.37], [5.57, 1.491, 18.774], [9.052, 0.05, 22.536], [5.547, 0.05, 22.54], [5.544, 9.18, 21.067], [3.854, 5.59, 18.41], [3.794, 0.088, 20.583], [3.822, 6.972, 16.731], [0.299, 2.813, 20.778], [3.79, 6.591, 22.16], [2.047, 3.93, 21.063], [0.231, 0.384, 18.388], [0.298, 0.09, 20.579], [0.293, 8.064, 20.77], [5.55, 2.493, 22.586], [2.039, 7.743, 22.59], [9.176, 4.198, 18.789], [5.489, 4.184, 18.924], [0.439, 1.84, 16.881], [3.798, 1.343, 22.166], [7.224, 3.843, 17.086], [0.287, 7.026, 17.078], [2.153, 6.704, 18.716], [2.05, 2.492, 22.594], [5.545, 7.74, 22.588], [0.327, 9.585, 16.765], [3.825, 4.169, 16.945], [7.292, 6.593, 22.156], [7.339, 9.34, 17.03], [7.29, 5.339, 20.571], [5.54, 8.21, 17.188], [9.045, 9.181, 21.063], [0.299, 1.342, 22.167], [9.206, 3.872, 15.159], [5.342, 9.195, 15.232], [8.951, 8.073, 17.247], [7.301, 2.814, 20.773], [9.04, 7.743, 22.587], [7.322, 6.844, 16.805], [2.086, 4.187, 18.968], [2.043, 9.181, 21.064], [3.792, 8.063, 20.776], [3.699, 1.69, 16.97], [0.59, 4.392, 16.923], [2.043, 5.301, 22.537], [9.048, 2.493, 22.593], [9.114, 9.46, 18.877], [0.293, 6.595, 22.16], [9.538, 8.178, 15.092], [9.367, 3.161, 13.534], [8.224, 8.331, 13.758], [0.098, 5.821, 14.919], [0.395, 1.275, 12.946], [1.936, 9.705, 11.121], [5.494, 7.002, 11.362], [7.295, 10.348, 14.128], [8.97, 6.68, 18.735], [3.693, 7.707, 14.773], [3.735, 9.416, 17.161], [6.828, 9.835, 10.143], [8.904, 9.596, 12.223]]}, "run_times": ["melt and quench of 2 cells with the learned potential PET-MAD, 64 runs (157 atoms): 3,216 to 5,076 s each on 4 vCPUs (AMD EPYC).", "r²SCAN relaxation, 128 runs (157 atoms): 80 to 782 s each on 16 vCPUs (AMD EPYC, Intel Xeon).", "HSE06 single point, 4 runs (157 atoms): 375 to 654 s each on 16 vCPUs (AMD EPYC)."]}